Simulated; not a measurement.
{"property": "the formation energy and dipole of a step, from a vicinal face", "crystal": "fcc Al", "terrace": "(100)", "step": "the step along [011]", "vicinal_face": "(7 -1 1)", "PBEsol_sizes_ang": {"terraces' width": 9.94, "step's period": 2.84, "step's height": 2.01}, "series": ["The step along [011] on Al(100), by the terraces' width", "The step along [011] between (100) terraces, on the (7 -1 1) faces of fcc crystals, by the crystal"], "method": "Plane-wave PAW DFT in VASP 6.6.1, in r²SCAN+rVV10, PBEsol, RPBE and LDA, with the dataset Al (made for PBE), a cutoff of 400 eV and 0.6 eV of first-order Methfessel–Paxton smearing, from which the energies are extrapolated to none. In rVV10, b is 11.95. PBEsol relaxed the atoms, keeping their symmetry, until no force passed 0.010 eV/Å, with rough real-space projectors and 95 k-points in the whole zone. Each method's energy is a single point on that structure, stretched to the method's own bulk lattice, on 256 k-points in PBEsol and as dense a mesh in the others. Each slab's energy includes a small correction for the truncation of its Ewald sum. The runs have no spin. There is no spin–orbit, zero-point or thermal term. No reconstruction was tried, though some real faces and edges have one.", "definitions": "A vicinal face is a regular staircase of terraces and steps, each one layer high. The step's energy is the face's energy less that of its terraces, for each period or length of step, so it includes the steps' interaction at this spacing. The terraces' part is read from a straight line through the energies of relaxed flat slabs of 7 to 19 layers, whose single points have 1600 k-points, at as many Al atoms for the area projected on the terrace. That fit, and the mean that gives the terrace's work function, weight the thicker slabs more. The dipole is the fall in the work function from the flat terrace's, times the face's area for each period of step and the vacuum's permittivity, and is positive with its positive end outward. Each slab was cut from the bulk crystal with a centre of inversion, so that its two faces are alike, and no atom is held. Lengths are in Å, and atoms are listed from the outermost in. Neighbours are those within 3.41 Å as cut. An atom's move and the mean change in its distances to them are from the slab as cut.", "known_errors": "This method missed our check against 13 measured step energies, some of which are free energies at high temperature. r²SCAN+rVV10's median error was 17% (PBEsol 11%, LDA 14%, RPBE 41%), within our mark of 20%, but only 61% of clearly different pairs came in the right order, where we asked for 80%. Its eight values on Cu, Ag, Pt and Pb were all within 20%, and two on TiN(100) within 31%. On Nb(110) it was five times the measured value, whose surface probably held oxygen. Its dipoles were 28% under the measured one on Cu(111), and 76% under on Pt(111). In PBEsol tests, steps' energies on Cu(111), Cu(100), Ru(0001), Mo(110) and Ir(111) stayed within ±1.5% in slabs 16 to 24 Å thick. Al's were up to 17% higher at 18 Å than at 24 Å with a denser k-mesh and wider smearing, and their dipoles were up to 3.5 times as large, or of the other sign. From 24 to 36 Å, four of Al's then stayed within ±3%, though their dipoles still moved by 10 to 28%. One on Ir(110) varied by ±9% from 18 to 30 Å, one on Pb(100) by ±10% from 18 to 24 Å, and one on Pb(111) by ±13% from 18 to 36 Å. On wide terraces of Cu and Ag, a k-mesh 1.7 times as dense each way moved them by 1 to 3%. Relaxing in each method moved those on Cu, Ru, Mo and TiN(100) by at most 0.5%. None of 13 steps found a lower structure when shaken in a cell twice as long.", "step_energy_meV_per_period": {"r²SCAN+rVV10": 127, "PBEsol": 118, "RPBE": 85, "LDA": 115}, "step_energy_meV_per_ang": {"r²SCAN+rVV10": 44.9, "PBEsol": 41.4, "RPBE": 29.7, "LDA": 40.9}, "changes_in_PBEsol's_energy_per_period_in_numerical_checks": {"a slab about 18 Å thick in place of 24": "+4 meV (4%)", "a k-mesh about 1.25 times as coarse each way": "-1 meV (1%)", "the two flat slabs of the nearest thicknesses in place of the line through all": "+1 meV (0%)"}, "vicinal_face's_surface_energy_J_per_m2": {"r²SCAN+rVV10": 1.295, "PBEsol": 1.143, "RPBE": 0.9, "LDA": 1.146}, "vicinal_face's_work_function_eV": {"r²SCAN+rVV10": 4.38, "PBEsol": 4.28, "RPBE": 4.18, "LDA": 4.39}, "change_in_PBEsol's_dipole_on_the_thinner_slab": "+0.009 debye (44%)", "in_PBEsol": {"missing_neighbours_per_period_beyond_the_terraces'": 1.0, "estimate_from_the_terrace's_energy_and_square_roots_of_neighbour_counts_meV_per_period": 145, "fall_in_the_step's_energy_by_relaxation_meV_per_period": 27, "slab": {"face": "(7 -1 1)", "atoms": {"Al": 42}, "thickness_in_the_terrace's_layers": 12.0, "cell_ang": [[2.84, 0.0, 0.0], [1.42, 10.14, 0.0], [0.0, 0.0, 35.1]], "upper_face's_atoms_that_lack_neighbours": ["Al at 1.42 6.28 29.02; 7 neighbours; moved by +0.00 -0.09 -0.06; bonds -0.9%", "Al at 1.42 3.54 28.53; 8 neighbours; moved by +0.00 -0.03 +0.02; bonds +0.0%", "Al at 1.42 0.79 27.99; 8 neighbours; moved by +0.00 +0.00 +0.03; bonds +0.0%", "Al at 2.84 8.18 27.52; 10 neighbours; moved by +0.00 +0.02 +0.12; bonds +0.8%"]}}, "terrace's_surface_energy_J_per_m2": {"r²SCAN+rVV10": 1.249, "PBEsol": 1.099, "RPBE": 0.871, "LDA": 1.103}, "terrace's_work_function_eV": {"r²SCAN+rVV10": 4.4, "PBEsol": 4.31, "RPBE": 4.2, "LDA": 4.42}, "bulk_lattices_ang": {"r²SCAN+rVV10": {"a": 3.983}, "PBEsol": {"a": 4.016}, "RPBE": {"a": 4.061}, "LDA": {"a": 3.99}}, "doubts": ["Some of these results are doubtful; see the notes after them."], "notes_on_the_results": {"doubts": ["The thinner slab moves PBEsol's dipole of 0.021 debye by 0.009, so the dipoles are only rough."]}, "run_times": ["r²SCAN+rVV10 fit of a bulk lattice, in VASP (1 atoms): 88 s on 16 vCPUs (AMD EPYC).", "PBEsol fit of a bulk lattice, in VASP (1 atoms): 15 s on 16 vCPUs (AMD EPYC).", "RPBE fit of a bulk lattice, in VASP (1 atoms): 16 s on 16 vCPUs (Intel Xeon).", "LDA fit of a bulk lattice, in VASP (1 atoms): 16 s on 16 vCPUs (AMD EPYC).", "PBEsol relaxation of a slab, in VASP, 2 runs (31 to 42 atoms): 209 to 670 s each on 32 vCPUs (AMD EPYC, Intel Xeon).", "r²SCAN+rVV10 single point of a slab, in VASP (42 atoms): 3,277 s on 32 vCPUs (Intel Xeon).", "PBEsol relaxation of a slab, in VASP, 13 runs (7 to 19 atoms): 78 to 549 s each on 16 vCPUs (AMD EPYC, Intel Xeon).", "r²SCAN+rVV10 single point of a slab, in VASP, 17 runs (7 to 19 atoms): 159 to 1,488 s each on 16 vCPUs (AMD EPYC, Intel Xeon).", "PBEsol single point of a slab, in VASP, 3 runs (31 to 42 atoms): 232 to 1,049 s each on 32 vCPUs (Intel Xeon).", "PBEsol single point of a slab, in VASP, 13 runs (7 to 19 atoms): 75 to 418 s each on 16 vCPUs (AMD EPYC, Intel Xeon).", "RPBE single point of a slab, in VASP (42 atoms): 501 s on 32 vCPUs (Intel Xeon).", "RPBE single point of a slab, in VASP, 13 runs (7 to 19 atoms): 56 to 582 s each on 16 vCPUs (AMD EPYC, Intel Xeon).", "LDA single point of a slab, in VASP (42 atoms): 450 s on 32 vCPUs (Intel Xeon).", "LDA single point of a slab, in VASP, 13 runs (7 to 19 atoms): 46 to 419 s each on 16 vCPUs (AMD EPYC, Intel Xeon)."]}